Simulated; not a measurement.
{"formula": "La3Ru2Ge4", "space_group": "C2/m", "property": "Bader charges", "method": {"name": "r²SCAN, with Bader's analysis of the density", "program": "our DFT code", "known_error": "In our tests on over 100 crystals, our DFT code's and VASP's mean charges of an element differed by 0.01 e in the median, and by about 0.3 e at most, in perchlorates, where our DFT code's match a calculation with all the electrons."}, "notes": ["Sites are numbered by element in the order of the structure's list, and are given only where an element's atoms differ by 0.05 e or more.", "A Bader charge is not an oxidation state: in a salt it's usually smaller, and in an alloy it also counts how the atoms share the space.", "Our own script averages the atoms' charges, and gives any maximum of the density on a bond between two like atoms of a non-metal or metalloid to those atoms.", "Electrons between the atoms, as in an electride, count as an atom's unless the density has a maximum there."], "structure": {"cell": {"a": 11.475, "b": 4.377, "c": 8.477, "beta": 108.65}, "sites": [["La", "2a", 0, 0, 0], ["La", "4i", 0.3847, 0, 0.3063], ["Ru", "4i", 0.3056, 0, 0.6376], ["Ge", "4i", 0.1107, 0, 0.3979], ["Ge", "4i", 0.2882, 0, 0.9188]], "relaxed_in": "r²SCAN", "starting_structure": "a calculated one, made by putting other elements into a structure from the Materials Project or the Crystallography Open Database and relaxing it with the learned potential PET-OMat"}, "values": {"mean_charges_e": {"La": 1.45, "Ru": -0.74, "Ge": -0.71}, "charges_of_unlike_sites_e": {"Ge1": -0.56, "Ge2": -0.87}, "mean_basin_volumes_Å3": {"La": 22.6, "Ru": 20.9, "Ge": 23.0}}, "ground_state": {"method": "r²SCAN", "program": "our DFT code", "energy_above_hull_meV_per_atom": 43, "magnetic_order": "none"}, "run_times": {"this_property": ["Our DFT code, r²SCAN single point with Bader charges (9 atoms, 480 k-points): 14 s on 16 vCPUs (AMD EPYC)."]}}